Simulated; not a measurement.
{"formula": "TiRu", "space_group": "Pm-3m", "property": "pair of antisites", "of": {"defect": "Ru and Ti on each other's sites", "charge": 0}, "method": {"name": "r²SCAN supercell, relaxed in a fixed cell", "program": "dft", "known_error": "It wasn't checked against measurement; in seven tests a larger cell changed it by up to 0.34 eV, and may change it by more where the two atoms aren't neighbours or leave their sites."}, "notes": ["Two nearby atoms of unlike elements, from among Ru and Ti, were exchanged in a supercell of 64 atoms that repeats every 10.6 Å, and all atoms were relaxed in the fixed cell."], "structure": {"cell": {"a": 3.066}, "sites": [["Ti", "1a", 0, 0, 0], ["Ru", "1b", 0.5, 0.5, 0.5]], "relaxed_in": "r²SCAN", "starting_structure": "a measured one from the Crystallography Open Database"}, "values": {"energy_to_exchange_two_nearby_atoms_eV": 3.73}, "ground_state": {"method": "r²SCAN", "program": "dft", "energy_above_hull_meV_per_atom": 0, "magnetic_order": "none"}, "notes_on_the_results": {"notes": ["The pair is Ru–Ti (2.66 Å), whose exchange takes 3.73 eV.", "The mean distance to the atoms that were nearest to each site goes from 2.66 to 2.66 Å with Ti on Ru's site and from 2.66 to 2.67 Å with Ru on Ti's site.", "A learned potential (PET-OMat) gave DFT its first guess, and found no other low minimum by pushing the atoms around this pair, leaving aside any in which it goes back."]}, "run_times": {"this_property": ["The learned potential PET-OMat, relaxations of a supercell with an antisite pair (64 atoms, 1 defect position): 17 s on 16 vCPUs (Intel Xeon).", "r²SCAN relaxation in a fixed cell, 2 runs (64 atoms, 3×3×3 k-mesh, 4 steps): 2.0 to 2.6 min each on 16 vCPUs (AMD EPYC).", "r²SCAN single point, 3 runs (64 atoms): from 3.2 min (3×3×3 k-mesh, spin-polarised) to 5.2 min (6×6×6 k-mesh) on 16 vCPUs (AMD EPYC), summing to 12 min.", "r²SCAN single point, 2 runs (2 atoms): 1 s (864 k-points) and 4 s (6,912 k-points) on 4 vCPUs (AMD EPYC).", "Together these used 4.5 vCPU-hours.", "Its runs, timed or not, include those on the perfect crystal."]}}